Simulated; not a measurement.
{"conductor": "CuAl2 (θ phase)", "boundary": "(112)[1-10] symmetric tilt boundary", "disorientation_deg": 59, "guest": "Mg in place of Al", "series": ["The resistance that guests add to the (112)[1-10] symmetric tilt boundary of CuAl2 (θ phase)", "The resistance that Mg adds to conductors' grain boundaries"], "method": "Landauer transmission at zero bias between two semi-infinite perfect crystals, from plane-wave PAW DFT in our DFT code, in r²SCAN, PBEsol and LAK (the meta-GGA of Lebeda, Aschebrock and Kümmel), all on one structure. The junction's potential comes from a slab of 275 atoms, with about 15 Å or more of each crystal, k-points that span 38 Å or more, a Gaussian smearing of 0.1 eV and no search for lower electronic states. Each crystal's potential comes from a bulk run of its own. The plane waves fade out smoothly around 450 eV in r²SCAN, 360 eV in PBEsol and 570 eV in LAK. The conductance per area, G, is averaged over the electrons' energies at 300 K, with the atoms at rest, and is summed over 541 inequivalent k-points in r²SCAN, which the program refined. With G₁ and G₂ the perfect crystals' ballistic conductances, the specific resistance is 1/G − (1/G₁ + 1/G₂)/2, a formula that takes the arriving electrons' directions to be randomised. 1 fΩ m² is 10⁻¹⁵ Ω m². Those sizes and methods are of the cell with 1.21 guests per nm². The clean boundary has the same cutoffs, in its own repeat.", "structure_found_by": "The clean boundary is flat, ordered and at 0 K. 14,672 trials on interatomic potentials, ranked by the learned potential PET-MAD, proposed its forms, at the crystal's own composition. r²SCAN relaxed the best in a periodic bicrystal, whose boundaries are about 12 Å apart, and this is the lowest that ended soundly, or the simplest that ties with it. It was then set between two perfect crystals at r²SCAN's lattice, which were held at the offset of that bicrystal's grains, and r²SCAN relaxed the 18 Å between them again, in a slab with about 7 Å or more of each. At 1.21 guests per nm², a learned potential proposed the guest's sites, r²SCAN relaxed 10 of them, and the lowest sound one was taken. Every cell was relaxed as a bicrystal with guests at one of its two boundaries, whose grains could part and slide, and then between perfect crystals as the clean one was. The guests are an ordered array, and not a random one. The dilute guest had no moment over 0.1 μB, so no cell has spin.", "tests": "On 15 ordered grain boundaries in 11 conductors, 25 Å of each crystal in the slab changed the resistance by at most 0.5%. Relaxing a region about 10 Å thicker around each of those boundaries changed its resistance by at most 2%. As a second code, SIESTA with TBtrans repeated 200 of our smaller ordered boundaries in PBEsol, on the same structures and by the same formula. Of those, 95 had a guest, and 183 were drawn at random. It gave no result on 2 more. Our DFT code's whole resistance differed from SIESTA's by a median 1.3%, and by at most 20%. In seven null tests, in which the guest was the host's own atom in a shaken supercell, the resistance came within 1.5% of the clean boundary's, and our margin for a real change is twice that. Without the refined run, what the guests add in the main method moved by a median 0.2% of the clean boundary's resistance, and by at most 3%, in 51 cells of 19 cases. A null test at copper's coherent twin was then 3.6% off, so without that run the margin is 7% at a boundary that reflects under a tenth.", "lab_check": "We found no usable measurement of what a known amount of an impurity adds to a boundary's resistance. On elemental metals' clean boundaries this method missed its lab check, as in earlier studies, since real polycrystals resisted up to several times as much.", "doubts": ["Some of these results are doubtful; see the notes after them."], "the_dilute_site": {"about": "In r²SCAN, PBEsol and RPBE, on r²SCAN's structures, scaled to each method's lattice, at a fixed length and at 0 K. A negative energy favours the boundary over the guest's lowest such site in the bulk. In 20 tests, twice the area moved such an energy by about 0.04 eV on average (3 to 6% of the mean size), and by 0.2 eV at most. The lab check above isn't of these energies.", "sort": "in place of Al", "distance_from_the_boundary's_plane_A": 0.86, "segregation_energy_eV": {"r²SCAN": -0.37, "PBEsol": -0.38, "RPBE": -0.36}}, "by_coverage": [{"guests_per_nm2": 1.21, "guests'_spacing_along_their_rows_and_between_those_A": [9.8, 8.5], "doubts": ["Some of these results are doubtful; see the notes after them."], "results": {"r²SCAN": {"specific_resistance_fOhm_m2": 0.609, "conductance_per_fOhm_m2": 0.6195, "perfect_crystal's_ballistic_conductance_per_fOhm_m2": 0.995, "percent_of_channels_reflected": 37.7, "program's_estimate_of_the_k_sum's_error_in_the_conductance_percent": 0.8}, "PBEsol": {"specific_resistance_fOhm_m2": 0.532, "conductance_per_fOhm_m2": 0.6647, "perfect_crystal's_ballistic_conductance_per_fOhm_m2": 1.03, "percent_of_channels_reflected": 35.3, "program's_estimate_of_the_k_sum's_error_in_the_conductance_percent": 0.8}, "LAK": {"specific_resistance_fOhm_m2": 0.635, "conductance_per_fOhm_m2": 0.6019, "perfect_crystal's_ballistic_conductance_per_fOhm_m2": 0.974, "percent_of_channels_reflected": 38.2, "program's_estimate_of_the_k_sum's_error_in_the_conductance_percent": 0.8}}, "clean_boundary's_specific_resistance_fOhm_m2": {"r²SCAN": 0.588, "PBEsol": 0.516, "LAK": 0.612}, "added_resistance_fOhm_m2": {"r²SCAN": 0.021, "PBEsol": 0.016, "LAK": 0.022}, "added_as_percent_of_the_clean": {"r²SCAN": 4, "PBEsol": 3, "LAK": 4}, "agreement": "All 3 methods with a value have it raise the resistance, by 3% to 4%.", "in_r²SCAN": {"guest's_neighbours_within_1.25_times_its_shortest_bonds_A": {"Cu": [2.64, 2.7, 2.82, 2.95, 3.01], "Al": [2.77, 2.84, 2.89, 2.94, 3.0, 3.09, 3.09, 3.21, 3.23, 3.28]}, "widening_over_the_clean_boundary_A": 0.01, "grains'_slide_from_the_start_A": 0.01, "largest_change_in_a_distance_under_3.5_A_from_the_start_A": 0.03, "guest's_Bader_charge_e": "left out, as the program doubted its basins"}, "notes_on_the_results": {"doubts": ["In r²SCAN and PBEsol and LAK this cell or the clean one lacks the second, refined self-consistent run, so their difference is less sure."]}}], "the_boundary": {"about": "In r²SCAN, for the clean boundary in the periodic bicrystal. A bond joins unlike atoms within 3.2 Å. An atom is disturbed if its neighbours lie, as a root mean square, over a tenth of the shortest bond from their places in either grain. So small an energy is sensitive to the k-points. ", "lattice_constants_A": [6.001, 6.001, 4.8], "energy_J_m2": 0.232, "excess_volume_A3_per_A2": 0.06, "repeat's_area_A2": 82.8, "the_boundary's_plane_is": "no mirror or glide plane", "disturbed_atoms_per_nm2": 41.1, "net_bonds_missing_per_nm2": -7.3, "shortest_distances_A": {"bicrystal": {"Al–Al": 2.61, "Al–Cu": 2.39, "Cu–Cu": 2.39}, "bulk": {"Al–Al": 2.7, "Al–Cu": 2.56, "Cu–Cu": 2.4}}}, "structure_at_1.21_guests_per_nm2": {"guest's_place_among_the_atoms_between_counted_from_0": 55, "repeat_in_the_plane_A": [[8.4873, 4.8752, 0.0], [0.0, 9.7504, 0.0]], "lower_crystal": {"fills_the_heights_below_A": 3.461, "vectors_A": [[0.0, 4.8752, 0.0], [-8.4873, 0.0, 0.0], [4.2436, -1.1814, 2.089]], "atoms_A": [["Cu", 3.227, 4.836, 5.883], ["Cu", 3.227, 3.655, 7.972], ["Al", 1.106, 8.45, 6.548], ["Al", 5.349, 4.916, 7.307], ["Al", 3.998, 7.274, 5.883], ["Al", 2.457, 6.093, 7.972]]}, "atoms_between_A": [["Cu", 3.227, 10.896, 3.788], ["Al", 2.46, 3.582, 3.786], ["Cu", 3.229, 6.018, 3.794], ["Al", 2.461, 8.456, 3.787], ["Cu", 7.472, 10.9, 3.78], ["Al", 8.241, 13.339, 3.775], ["Cu", 7.476, 6.026, 3.777], ["Al", 8.244, 8.464, 3.775], ["Al", 5.352, 4.766, 4.449], ["Al", 5.348, 9.64, 4.448], ["Al", 1.109, 6.109, 5.206], ["Al", 1.11, 1.236, 5.212], ["Cu", 7.466, 9.731, 5.86], ["Al", 6.698, 12.176, 5.862], ["Cu", 7.472, 4.859, 5.858], ["Al", 6.71, 7.291, 5.865], ["Cu", 3.229, 4.837, 5.89], ["Al", 4.0, 7.278, 5.882], ["Cu", 3.234, 9.719, 5.879], ["Al", 3.991, 2.4, 5.885], ["Al", 1.107, 8.462, 6.495], ["Al", 1.1, 3.587, 6.506], ["Al", 5.349, 4.94, 7.283], ["Al", 5.349, 9.813, 7.302], ["Al", 8.288, 11.044, 7.896], ["Al", 8.256, 6.152, 7.942], ["Cu", 7.476, 13.418, 7.944], ["Cu", 7.475, 8.545, 7.945], ["Al", 2.438, 10.978, 7.964], ["Cu", 3.23, 8.516, 7.972], ["Al", 2.462, 6.1, 7.976], ["Cu", 3.221, 3.643, 7.981], ["Al", 5.346, 7.263, 8.616], ["Al", 5.354, 12.163, 8.623], ["Al", 1.108, 8.725, 9.287], ["Al", 1.086, 3.679, 9.314], ["Al", 6.81, 9.927, 9.861], ["Al", 6.715, 4.97, 9.871], ["Al", 3.964, 9.733, 9.993], ["Al", 3.835, 4.818, 10.083], ["Cu", 3.21, 2.387, 10.114], ["Cu", 3.206, 7.311, 10.123], ["Cu", 7.391, 7.38, 10.165], ["Cu", 7.431, 12.324, 10.213], ["Al", 1.053, 6.138, 10.632], ["Al", 1.134, 1.414, 11.02], ["Al", 5.237, 11.64, 11.39], ["Al", 5.33, 6.609, 11.41], ["Al", 0.308, 8.782, 11.849], ["Al", 0.01, 3.877, 11.872], ["Cu", 5.929, 9.069, 11.915], ["Cu", 6.377, 4.12, 12.155], ["Cu", 3.038, 5.995, 12.266], ["Al", 3.276, 8.441, 12.323], ["Al", 3.083, 3.326, 12.372], ["Mg", 7.491, 11.19, 12.937], ["Al", 7.47, 6.22, 13.099], ["Cu", 1.063, 2.552, 13.65], ["Cu", 1.25, 7.478, 13.678], ["Cu", 5.277, 7.468, 13.719], ["Cu", 5.209, 12.391, 13.737], ["Al", 4.644, 5.058, 13.888], ["Al", 4.637, 10.021, 13.895], ["Al", 1.88, 9.998, 13.91], ["Al", 1.628, 5.022, 13.926], ["Al", 7.394, 8.693, 14.488], ["Al", 7.428, 13.6, 14.526], ["Al", 3.147, 2.543, 15.169], ["Al", 3.215, 7.385, 15.215], ["Cu", 1.074, 8.648, 15.866], ["Al", 0.258, 1.342, 15.874], ["Al", 0.261, 6.263, 15.892], ["Cu", 1.022, 3.741, 15.898], ["Cu", 5.296, 8.667, 15.891], ["Al", 6.09, 11.148, 15.902], ["Al", 6.058, 6.252, 15.907], ["Cu", 5.276, 3.785, 15.918], ["Al", 3.176, 9.954, 16.561], ["Al", 3.148, 5.067, 16.558], ["Al", 7.401, 8.572, 17.337], ["Al", 7.415, 13.466, 17.336], ["Cu", 1.043, 9.837, 17.971], ["Cu", 1.033, 4.965, 17.975], ["Al", 1.811, 7.399, 17.975], ["Al", 1.805, 2.52, 17.973], ["Al", 4.515, 7.411, 17.973], ["Al", 4.506, 12.279, 17.978], ["Cu", 5.275, 4.971, 17.99], ["Cu", 5.292, 9.852, 17.979], ["Al", 7.406, 11.107, 18.64], ["Al", 7.404, 6.224, 18.646], ["Al", 3.15, 4.885, 19.398], ["Al", 3.161, 9.765, 19.397], ["Cu", 5.276, 6.145, 20.066], ["Al", 6.05, 3.706, 20.076], ["Cu", 5.282, 11.018, 20.065], ["Al", 6.057, 8.579, 20.074], ["Cu", 1.033, 6.14, 20.065], ["Al", 0.266, 3.699, 20.071], ["Cu", 1.035, 1.262, 20.064], ["Al", 0.265, 8.577, 20.068], ["Al", 3.156, 2.513, 20.75], ["Al", 3.155, 7.393, 20.749]], "upper_crystal": {"fills_the_heights_above_A": 21.107, "vectors_A": [[0.0, -4.8752, 0.0], [8.4873, 0.0, 0.0], [-4.2436, 1.1814, 2.089]], "atoms_A": [["Cu", 5.279, 4.953, 17.974], ["Cu", 5.279, 6.134, 20.062], ["Al", 7.401, 1.339, 18.639], ["Al", 3.157, 4.873, 19.397], ["Al", 4.508, 2.515, 17.974], ["Al", 6.049, 3.696, 20.062]]}}, "notes_on_the_results": {"doubts": ["Its disturbed atoms lie in separate layers, or spread over more than 9 Å, so it may include a fault beside the named boundary, and its values are those of the whole.", "Few or none of the search's random starts led straight to this form, so a lower one may well exist."]}, "run_times": ["r²SCAN relaxation between two leads, in our DFT code (179 atoms): 13 s on one H200.", "r²SCAN relaxation of a bicrystal and its third vector, in our DFT code, 2 runs (138 atoms): 86 to 139 s each on 32 vCPUs (Intel Xeon).", "r²SCAN relaxation between two leads, in our DFT code (179 atoms): 102 s on 32 vCPUs (AMD EPYC).", "r²SCAN transmission in our DFT code, 2 runs (275 atoms): 8,562 to 11,443 s each on 32 vCPUs (AMD EPYC, Intel Xeon).", "PBEsol transmission in our DFT code (275 atoms): 7,706 s on 32 vCPUs (Intel Xeon).", "transmission in our DFT code, with no result as it passed its time limit: 36,004 s on 32 vCPUs (Intel Xeon).", "LAK transmission in our DFT code, 2 runs (275 atoms): 427 to 748 s each on one H100.", "PBEsol transmission in our DFT code (275 atoms): 301 s on one H100."]}